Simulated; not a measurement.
{"formula": "WMo3Se8", "space_group": "P-6m2", "property": "Seebeck coefficient against doping and temperature", "of": {"carriers": "electrons"}, "method": {"name": "Boltzmann equation at a constant relaxation time, on r²SCAN's bands with spin–orbit coupling and without rVV10", "program": "The DFT code and BoltzTraP2 26.3.1", "known_error": "In our tests on 18 doped crystals with gaps under 1 eV in r²SCAN, it missed 76 measured coefficients by 24 μV/K in the median, and nine in ten by under 100. Our checks add no k-points between the lines that a note describes, so a value can occasionally be off by several times what they show, above all where many bands cross near an edge, as in a supercell."}, "notes": ["Each mass is that of one parabolic band with as many electrons and the same conductivity or Seebeck coefficient. Those are of the electrons alone, and count the undoped crystal's own among them.", "The values without an axis are for grains of all orientations side by side.", "While one sign of carrier conducts, the coefficient depends on how the relaxation time changes with energy, and not on its length. The second set of values has scattering in proportion to the density of states, which in doped crystals missed measurements by more, nearly always falling short, and sometimes had the wrong sign.", "Doping only moves the Fermi level in the static crystal's bands, which is crude at 10²¹ per cm³. Phonon drag and polarons are left out, and whether the crystal can be so doped or so heated isn't calculated."], "caution": "Some of these results are doubtful; see the notes after them.", "values": {"net_doping_per_cm3": [1e+18, 1e+19, 1e+20, 1e+21], "seebeck_coefficient_microvolt_per_K": {"300 K": [-576, -379, -194, -80], "600 K": [-687, -490, -297, -134], "900 K": [-492, -545, -353, -170]}, "seebeck_coefficient_with_scattering_by_density_of_states_microvolt_per_K": {"300 K": [-507, -311, -135, -31], "600 K": [-610, -413, -221, -69], "900 K": [-99, -460, -279, -105]}, "seebeck_coefficient_by_axis_microvolt_per_K": {"a": {"300 K": [-590, -393, -207, -79], "600 K": [-696, -498, -304, -133], "900 K": [-467, -547, -355, -169]}, "c": {"300 K": [-537, -339, -148, null], "600 K": [-649, -452, -262, null], "900 K": [null, null, null, null]}}, "conductivity_over_relaxation_time_1e18_per_ohm_m_s": {"300 K": [0.039, 0.39, 3.7, 29], "600 K": [0.032, 0.32, 3.1, 27], "900 K": [0.04, 0.27, 2.7, 24]}, "conductivity_over_relaxation_time_by_axis_1e18_per_ohm_m_s": {"a": {"300 K": [0.043, 0.43, 4.3, 39], "600 K": [0.039, 0.39, 3.9, 35], "900 K": [0.052, 0.34, 3.4, 31]}, "c": {"300 K": [0.031, 0.31, 2.6, null], "600 K": [0.018, 0.18, 1.6, null], "900 K": [null, null, null, null]}}, "undoped_seebeck_coefficient_microvolt_per_K": {"600 K": -139, "900 K": -62}, "undoped_seebeck_coefficient_with_scattering_by_density_of_states_microvolt_per_K": {"600 K": 401, "900 K": 340}, "undoped_seebeck_coefficient_by_axis_microvolt_per_K": {"a": {"600 K": -57, "900 K": -16}, "c": {"600 K": -769, "900 K": null}}, "undoped_conductivity_over_relaxation_time_1e18_per_ohm_m_s": {"600 K": 0.00073, "900 K": 0.029}, "undoped_conductivity_over_relaxation_time_by_axis_1e18_per_ohm_m_s": {"a": {"600 K": 0.00096, "900 K": 0.04}, "c": {"600 K": 0.00025, "900 K": null}}, "undoped_carriers_of_each_sign_per_cm3": {"600 K": 1.2e+16, "900 K": 5.5e+17}, "fermi_level_above_the_conduction_band_bottom_eV": {"300 K": [-0.11, -0.04, 0.02, 0.15], "600 K": [-0.28, -0.16, -0.03, 0.13], "900 K": [-0.46, -0.3, -0.12, 0.09]}, "conductivity_mass_in_electron_masses": {"300 K": [0.72, 0.72, 0.76, 0.96], "600 K": [0.87, 0.88, 0.9, 1.0], "900 K": [1.0, 1.0, 1.0, 1.2]}, "seebeck_mass_in_electron_masses": {"300 K": [1.9, 1.9, 2.0, 2.8], "600 K": [2.3, 2.3, 2.3, 2.6], "900 K": [2.4, 2.4, 2.4, 2.5]}, "highest_power_factor_over_relaxation_time_1e10_W_per_m_K2_s": {"300 K": 19, "600 K": 49, "900 K": 70}, "doping_at_that_power_factor_per_cm3": {"300 K": 1e+21, "600 K": 1e+21, "900 K": 1e+21}, "seebeck_coefficient_at_that_power_factor_microvolt_per_K": {"300 K": -80, "600 K": -136, "900 K": -170}, "with_a_coefficient_of_at_least_100_microvolt_per_K": {"highest_power_factor_over_relaxation_time_1e10_W_per_m_K2_s": {"300 K": 16}, "doping_at_that_power_factor_per_cm3": {"300 K": 5e+20}, "seebeck_coefficient_at_that_power_factor_microvolt_per_K": {"300 K": -101}}, "gap_of_these_bands_eV": 0.96}, "structure": {"cell": {"a": 3.304, "c": 26.215}, "sites": [["W", "1a", 0, 0, 0], ["Mo", "1b", 0, 0, 0.5], ["Mo", "2h", "1/3", "2/3", 0.2502], ["Se", "2g", 0, 0, 0.187], ["Se", "2g", 0, 0, 0.3135], ["Se", "2h", "1/3", "2/3", 0.0635], ["Se", "2h", "1/3", "2/3", 0.4368]], "relaxed_in": "r²SCAN+rVV10", "starting_structure": "an ordered model of a disordered alloy, made by putting other elements into a structure from the Materials Project or the Crystallography Open Database and relaxing it with the learned potential PET-OMat"}, "ground_state": {"method": "r²SCAN+rVV10", "program": "dft", "energy_above_hull_meV_per_atom": 0, "magnetic_order": "none"}, "notes_on_the_results": {"notes": ["The undoped crystal's own electrons and holes change the coefficient by 10 μV/K or more up to 10¹⁸ per cm³ at 900 K, and the second set's often at heavier doping and lower temperature too. Those values hang on the gap, and on giving electrons and holes the same relaxation time. r²SCAN usually makes a gap too narrow.", "The bands have a gap of 0.96 eV, against a gap of 1.00 eV without spin–orbit coupling.", "The sums count the calculated bands' states within 1.2 eV of the band edges, with BoltzTraP2's limit on the Fermi function's argument (fd._FD_XMAX) set to 60. For the second set, our script finds the mean squared velocity at each energy in bins of 0.005 meV, on up to eight randomly shifted k-meshes.", "BoltzTraP2 interpolated the bands from 207 k-points that symmetry leaves distinct, and misses further points near the edges by about 2 meV. The crystal's lattice planes lie up to 26.2 Å apart, so each k-point near a band edge was put on a line of 16 across the zone, at right angles to those planes. As a check, the sums were repeated with lines of half as many, and with a Fourier series that is smoother from one line to the next, each time with other random shifts. That changes the given tables of Seebeck coefficients and conductivities by 4% or less, with a coefficient's size taken as at least 86 μV/K and at most 500. Any that it changes by over 5%, or doesn't give, is null, as is an axis's coefficient wherever its conductivity is. So is any mass or power factor that rests on one, or itself changes by over 10%, or whose best doping isn't settled.", "The undoped values hang on the gap, and the coefficient above all on the assumption that electrons and holes have the same relaxation time. At 600 and 900 K the two sets disagree even in its sign, so the bands alone don't settle it. At 600 K they hold only for a perfect crystal, since a real one's defects can outnumber so few carriers. At 300 K so few carriers cross the gap that they aren't given.", "The highest power factor is sought among the dopings of 10¹⁷ to 10²¹ per cm³ that give the coefficient the carriers' own sign, and leave the Fermi level within 0.5 eV of the gap. At 300 and 900 K it is still rising at one of those limits. At 300 K its coefficient is under 100 μV/K in size, so the carriers' own conduction of heat would leave a poor thermoelectric.", "The remaining notes are on the crystal's structure and ground state.", "At its size, the gap in r²SCAN+rVV10 is typically 20 to 40% too narrow, by our tests, and can be under half the real one."]}, "run_times": {"this_property": ["r²SCAN single point, 2 runs (12 atoms): 9 s (49 k-points) and 25 s (242 k-points) on 4 vCPUs (AMD EPYC).", "r²SCAN single point with band energies, 2 runs (12 atoms, 49 k-points): 15 s (bands at 18 k-points) and 27 s (bands at 47 k-points) on 4 vCPUs (AMD EPYC).", "r²SCAN+SOC single point with band energies, 3 runs (12 atoms, 49 k-points): from 24 s (bands at 32 k-points) to 5.0 min (bands at 157 k-points) on 16 vCPUs, summing to 6.2 min.", "BoltzTraP2, band interpolation and Boltzmann transport, 3 runs (12 atoms, 26 bands): from 24 s (115 irreducible k-points) to 77 s (207 irreducible k-points) on 4 vCPUs (AMD EPYC), summing to 2.9 min.", "Together these used 1.9 vCPU-hours."]}}